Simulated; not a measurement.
{"formula": "Pt9Sn2Ge", "space_group": "P4/mmm", "property": "optical response and colour of a metal", "method": {"name": "r²SCAN", "program": "dft", "known_error": "In our tests on 21 metals, its reflectance near 633 nm missed the measured one by 4 percentage points in the median, but by 19 to 28 in copper, TiN and AuAl₂, and in an earlier test by 38 in VN."}, "notes": ["The spectrum is that of independent particles, without local fields or spin–orbit coupling. The free electrons' damping isn't calculated, but taken as 0.1 eV. The transitions between bands are smeared by 0.1 eV, and their lifetimes, which would smooth peaks and dips, are left out.", "A reflectance is a flat surface's at normal incidence, and the colour is that of its mirror reflection in daylight. They and ε are means over polarisations. The film is free-standing and has that mean ε, and the sunlight is AM1.5G. The sphere is far smaller than the wavelength, and a value for a range is a mean over photon energy.", "The lowest plasmon is taken as the first energy at which ε₁ rises through zero with an ε₂ under 2, or under 5 if that zero is sharp. The strongest peak of energy loss can lie far higher. Over 8 eV ε₁ often grazes zero, so the plasmon can be many eV wide, and another zero could have counted. Its energy hasn't been tested against measurement."], "structure": {"cell": {"a": 4, "c": 11.957}, "sites": [["Pt", "1a", 0, 0, 0], ["Pt", "2e", 0, 0.5, 0.5], ["Pt", "2g", 0, 0, 0.3302], ["Pt", "4i", 0, 0.5, 0.1603], ["Sn", "2h", 0.5, 0.5, 0.3307], ["Ge", "1c", 0.5, 0.5, 0]], "relaxed_in": "r²SCAN", "starting_structure": "a calculated one from the Alexandria database"}, "values": {"unscreened_plasma_energy_of_free_electrons_eV": 2.38, "least_unscreened_plasma_energy_over_polarisations_eV": 2.33, "polarisation_of_plasmon_and_onset": "none, as they are those of the mean ε", "lowest_plasmon_eV": 22.67, "interband_onset_eV": null, "reflectance_percent": {"450 nm": 61, "550 nm": 63, "633 nm": 59, "650 nm": 58}, "permittivity_at_633_nm": {"ε1": 25, "ε2": 38}, "interband_ε2": {"0.5 eV": 12, "0.75 eV": 14, "1 eV": 18, "1.25 eV": 21, "1.5 eV": 25, "2 eV": 39, "3 eV": 21, "5 eV": 9.3}, "colour_CIELAB": {"L*": 83, "a*": -3, "b*": 1, "C*": 3}, "sunlight_absorbed_by_an_opaque_piece_percent": 43, "daylight_through_a_10_nm_film_percent": 9, "width_of_hyperbolic_range_eV": 0.0, "absorption_of_a_small_sphere_in_water_um2_per_um3": {"400 to 700 nm": 8.2, "700 to 1350 nm": 2.1}, "mean_interband_ε2_from_800_to_2500_nm": 18}, "ground_state": {"method": "r²SCAN", "program": "dft", "energy_above_hull_meV_per_atom": 48, "magnetic_order": "none"}, "notes_on_the_results": {"notes": ["The free electrons' plasma energy is 2.38 eV (2.4 across c and 2.3 along c). The mean ε₁ first rises through zero at 0.36 eV, but with an ε₂ of 20 that is too damped to count as a plasmon. The lowest zero that is sharp, or has little loss, is the plasmon at 22.67 eV.", "Up to 8 eV, the mean ε₂ of the transitions between bands has local peaks of 44 at 2.2 eV and 9.3 at 6.4 eV. It is already over 1 at 0.3 eV, the lowest energy that is looked at, so no onset is given. A clear window, in which it stays under 1 just above the plasmon, is looked for only where the plasmon lies under 5 eV.", "The absorption of a small sphere of it in water has no strong, clear peak between 0.5 and 5 eV, but rises to 52 μm² per μm³ by 5 eV. The sphere's plasmon needs ε₁ near −3.5 and a small ε₂.", "From 5.68 eV to 5.76 eV, ε₁ is negative for one polarisation and positive for another, and that is the widest of several such stretches. But to count as hyperbolic it has to be larger in size than ε₂ in both, and no such range is 0.05 eV wide. Within that stretch it comes nearest at 5.71 eV, where ε is −0.17 + 7.2i across c and 0.17 + 7.0i along c.", "The remaining notes are on the crystal's structure and ground state.", "Spin–orbit coupling takes the ground state's density of states at the Fermi level from 0.32 to 0.39 per eV per atom."]}, "run_times": {"this_property": ["r²SCAN single point with independent-particle optics (12 atoms, 324 k-points, 162-point k-mesh for the optics, 207 bands, k·p interpolation between the k-points): 4.5 min on 4 vCPUs (Intel Xeon)."]}}